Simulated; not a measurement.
{"formula": "Rb(O2)3", "space_group": "C2/c", "property": "band gap", "method": {"name": "HSE06, without phonons or spin–orbit coupling", "program": "dft", "known_error": "We have no test on such magnets, and in our tests on 44 magnetic insulators of 3d metals HSE06 missed the measured gap by 0.7 eV on average."}, "notes": ["Whether the gap is direct is judged in the zone of the magnetic cell, which is twice as large as the crystal's primitive cell and folds its bands.", "The remaining notes are on the crystal's structure and ground state.", "r²SCAN can choose the wrong magnetic order, or give one to a crystal that really has none."], "caution": "The crystal's structure or ground state is in some doubt; see the notes after the results.", "values": {"band_gap_eV": 0.49, "gap_type": "direct", "least_direct_gap_eV": 0.49, "sizes_of_the_largest_moments_within_atomic_spheres_μB": {"O": 0.51}}, "structure": {"cell": {"a": 8.315, "b": 5.615, "c": 9.908, "beta": 67.71}, "sites": [["Rb", "4e", 0, 0.0824, 0.25], ["O", "8f", 0.1161, 0.2945, 0.9293], ["O", "8f", 0.2374, 0.1823, 0.4551], ["O", "8f", 0.4079, -0.0587, 0.6548]], "relaxed_in": "r²SCAN", "starting_structure": "a calculated one, made by putting other elements into a structure from the Materials Project or the Crystallography Open Database and relaxing it with the learned potential PET-OMat"}, "ground_state": {"method": "r²SCAN", "program": "dft", "energy_above_hull_meV_per_atom": 0, "band_gap_eV": 0.17, "magnetic_order": "antiferromagnetic"}, "notes_on_the_results": {"notes": ["The remaining notes are on the crystal's structure and ground state.", "The crystal's relaxation moved far from the starting structure."]}, "run_times": {"this_property": ["HSE06 single point with band energies, 2 runs (28 atoms, 16 k-points, spin-polarised): 69 s (bands at 1 k-point) and 1.9 min (bands at 5 k-points) on 16 vCPUs (Intel Xeon)."]}}